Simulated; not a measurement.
{"formula": "Zr3PdPt2Ga2Al", "space_group": "Amm2", "property": "optical response and colour of a metal", "method": {"name": "r²SCAN", "program": "dft", "known_error": "In our tests on 21 metals, its reflectance near 633 nm missed the measured one by 4 percentage points in the median, but by 19 to 28 in copper, TiN and AuAl₂, and in an earlier test by 38 in VN."}, "notes": ["The spectrum is that of independent particles, without local fields or spin–orbit coupling. The free electrons' damping isn't calculated, but taken as 0.1 eV. The transitions between bands are smeared by 0.1 eV, and their lifetimes, which would smooth peaks and dips, are left out.", "A reflectance is a flat surface's at normal incidence, and the colour is that of its mirror reflection in daylight. They and ε are means over polarisations. The film is free-standing and has that mean ε, and the sunlight is AM1.5G. The sphere is far smaller than the wavelength, and a value for a range is a mean over photon energy.", "The lowest plasmon is taken as the first energy at which ε₁ rises through zero with an ε₂ under 2, or under 5 if that zero is sharp. The strongest peak of energy loss can lie far higher. Over 8 eV ε₁ often grazes zero, so the plasmon can be many eV wide, and another zero could have counted. Its energy hasn't been tested against measurement."], "caution": "Some of these results are doubtful; see the notes after them.", "values": {"unscreened_plasma_energy_of_free_electrons_eV": 3.07, "least_unscreened_plasma_energy_over_polarisations_eV": 0.87, "polarisation_of_plasmon_and_onset": "along a", "lowest_plasmon_eV": 15.83, "interband_onset_eV": null, "reflectance_percent": {"450 nm": 50, "550 nm": 58, "633 nm": 56, "650 nm": 55}, "permittivity_at_633_nm": {"ε1": 12, "ε2": 30}, "interband_ε2": {"0.5 eV": 8.9, "0.75 eV": 21, "1 eV": 34, "1.25 eV": 26, "1.5 eV": 24, "2 eV": 31, "3 eV": 15, "5 eV": 13}, "colour_CIELAB": {"L*": 80, "a*": -2, "b*": 6, "C*": 6}, "sunlight_absorbed_by_an_opaque_piece_percent": 45, "daylight_through_a_10_nm_film_percent": 16, "width_of_hyperbolic_range_eV": 0.39, "absorption_of_a_small_sphere_in_water_um2_per_um3": {"400 to 700 nm": 12, "700 to 1350 nm": 3.9}, "mean_interband_ε2_from_800_to_2500_nm": 24}, "structure": {"cell": {"a": 3.576, "b": 12.452, "c": 7.111}, "sites": [["Zr", "2a", 0, 0, 0], ["Zr", "4d", 0, 0.2018, 0.4001], ["Pd", "2a", 0, 0, 0.6001], ["Pt", "4e", 0.5, 0.1638, 0.1042], ["Ga", "4e", 0.5, 0.1324, 0.7293], ["Al", "2b", 0.5, 0, 0.3441]], "relaxed_in": "r²SCAN", "starting_structure": "a calculated one from the Open Quantum Materials Database"}, "ground_state": {"method": "r²SCAN", "program": "dft", "energy_above_hull_meV_per_atom": 8, "magnetic_order": "none"}, "notes_on_the_results": {"notes": ["The free electrons' plasma energy is 3.07 eV (5.2 along a, 1.0 along b and 0.9 along c). The plasmon is given for light polarised along a, where the crystal conducts best. That polarisation's ε₁ first rises through zero at 0.89 eV, but with an ε₂ of 26 that is too damped to count as a plasmon. The lowest zero that is sharp, or has little loss, is the plasmon at 15.83 eV.", "Up to 8 eV, the mean ε₂ of the transitions between bands has local peaks of 34 at 1.0 eV and 31 at 2.0 eV. For light polarised along a, the ε₂ of the transitions between bands is already over 1 at 0.3 eV, the lowest energy that is looked at, so no onset is given. A clear window, in which it stays under 1 just above the plasmon, is looked for only where the plasmon lies under 5 eV.", "At 633 nm, depending on the polarisation, it reflects 52% along a, 59% along b and 57% along c, a contrast of 7 points.", "The absorption of a small sphere of it in water has no strong, clear peak between 0.5 and 5 eV, but rises to 42 μm² per μm³ by 5 eV. The sphere's plasmon needs ε₁ near −3.5 and a small ε₂.", "From 0.3 eV, the lowest energy that is looked at, to 0.69 eV the crystal is hyperbolic: ε₁ is negative for one polarisation and positive for another, and in both larger in size than ε₂. The loss matters least at 0.47 eV, where ε is −85 + 30i along a, 44 + 12i along b and 43 + 9.7i along c. Its upper end is set by the negative ε₁, and just beyond it ε is −15 + 17i along a.", "Its free electrons move almost only along one direction. Such a metal often opens a gap by a Peierls distortion, which needs a larger cell or less symmetry than the relaxation allows."]}, "run_times": {"this_property": ["r²SCAN single point with independent-particle optics (9 atoms, 400 k-points, 200-point k-mesh for the optics, 138 bands, k·p interpolation between the k-points): 1.9 min on 4 vCPUs (AMD EPYC)."]}}